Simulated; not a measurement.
{"material": "amorphous P₀.₈Sc₀.₂O₂.₃ on GaN", "family": "amorphous insulators on GaN and silicon carbide", "design": {"channel": "GaN", "host": "P", "guest": "Sc", "share": 0.2, "nitrogen": 0}, "what": "one periodic stack of amorphous P₀.₈Sc₀.₂O₂.₃ and GaN(0001), with two interfaces", "formula": "Ga120Sc7H18N120O87P27", "method": "Quenched from the melt with the learned potential PET-MAD, and partly relaxed in r²SCAN with the channel's inner planes held. The barriers use this stack's line-up, HSE06 edges for the channel, and dielectric-dependent PBE0 edges for the vibrating glass. The channel is two mirrored halves, whose backs are capped with hydrogen and face each other across a gap.", "check_against_measurements": {"summary": "Barriers for holes were compared with 18 photoemission values from three groups, mostly of simple oxides on GaN. A change of insulator within one group's values was 0.63 eV off, against 1.03 eV for predicting no change, but among the metal oxides alone it was hardly better than predicting no change. Barriers for electrons failed the same check (1.6 eV off, no better than no change), and oxynitrides, the interface's own dipole and the other properties are unchecked.", "properties": {"barrier for holes": {"bar": "missed, with an error in a change of 0.63 eV, where 0.5 was allowed and predicting no change gives 1.03", "least_change_taken_as_resolved": "0.65 eV"}}, "failed": {"barrier for electrons": "an error in a change of 1.63 eV, against a bar of 0.50 and 1.60 for predicting no change"}}, "known_limit": "Against 12 measured cases on GaN and SiC, ten of this method's conduction edges were within about 0.8 eV, as often high as low. MgO's was about 3 eV too low, and that of an oxide of Al and Ti 1.5 eV too high. So a change in the barrier for electrons between insulators was no better than predicting none.", "caveats": ["By our own rule, a cell is partly crystallised if its cations' strongest Bragg peak is over half a perfect crystal's. Glassy ones have 0.15 to 0.4 of it, and some lie between.", "The hybrid's gaps of these glasses can miss those of real films by about 2 eV either way. Silica's is 9.9 eV against a measured 8.9 (Afanas'ev and Stesmans, 2000), and MgO's barriers on GaN are 2.3 eV for holes and 0.1 for electrons, against a measured 1.2 and 2.8 (Supardan and colleagues, 2019)."], "quench_ps": 13.8, "partly_crystallised": false, "strongest_bragg_peak_of_the_cations": 0.228, "barriers_ev": {"electrons": 3.693, "holes": 2.008}, "r2scan_gap_at_one_k_point_ev": 2.425, "largest_force_left_ev_angstrom": 0.077, "structure_from_learned_potential": {"lattice_angstrom": [[9.567, 5.524, 0.0], [-9.567, 5.524, 0.0], [0.0, 0.0, 49.62]], "sites_fractional": [["Ga", 0.9936, 0.4925, 0.5648], ["Ga", 0.1656, 0.8268, 0.5644], ["Ga", 0.0028, 0.9991, 0.5651], ["Ga", 0.1532, 0.3343, 0.5659], ["Ga", 0.3361, 0.6632, 0.5649], ["Ga", 0.3376, 0.16, 0.5677], ["Ga", 0.5009, 0.4997, 0.5628], ["Ga", 0.6684, 0.8378, 0.5683], ["Ga", 0.521, 0.0012, 0.567], ["Ga", 0.6688, 0.3373, 0.5644], ["Ga", 0.8346, 0.6681, 0.5622], ["Ga", 0.825, 0.1529, 0.5671], ["N", 0.166, 0.6595, 0.5529], ["N", 0.3403, 0.9937, 0.5546], ["N", 0.1728, 0.1705, 0.5549], ["N", 0.3305, 0.4943, 0.5525], ["N", 0.5003, 0.8282, 0.5527], ["N", 0.4977, 0.3289, 0.5532], ["N", 0.6663, 0.6693, 0.5512], ["N", 0.8345, 0.9937, 0.5524], ["N", 0.6701, 0.1728, 0.5519], ["N", 0.8335, 0.5016, 0.551], ["N", 0.0037, 0.8353, 0.5517], ["N", 0.9902, 0.3284, 0.551], ["Ga", 0.1664, 0.665, 0.5133], ["Ga", 0.3352, 0.9992, 0.5141], ["Ga", 0.1681, 0.168, 0.5142], ["Ga", 0.3325, 0.4991, 0.5131], ["Ga", 0.5008, 0.8328, 0.5135], ["Ga", 0.4995, 0.3321, 0.5133], ["Ga", 0.6666, 0.6683, 0.5128], ["Ga", 0.8328, 0.9989, 0.5135], ["Ga", 0.6679, 0.1674, 0.5131], ["Ga", 0.8335, 0.4997, 0.5124], ["Ga", 0.0004, 0.8341, 0.5126], ["Ga", 0.9983, 0.3323, 0.5129], ["N", 0.0, 0.5, 0.5002], ["N", 0.1667, 0.8333, 0.5002], ["N", 0.0, 0.0, 0.5002], ["N", 0.1667, 0.3333, 0.5002], ["N", 0.3333, 0.6667, 0.5002], ["N", 0.3333, 0.1667, 0.5002], ["N", 0.5, 0.5, 0.5002], ["N", 0.6667, 0.8333, 0.5002], ["N", 0.5, 0.0, 0.5002], ["N", 0.6667, 0.3333, 0.5002], ["N", 0.8333, 0.6667, 0.5002], ["N", 0.8333, 0.1667, 0.5002], ["Ga", 0.0, 0.5, 0.4608], ["Ga", 0.1667, 0.8333, 0.4608], ["Ga", 0.0, 0.0, 0.4608], ["Ga", 0.1667, 0.3333, 0.4608], ["Ga", 0.3333, 0.6667, 0.4608], ["Ga", 0.3333, 0.1667, 0.4608], ["Ga", 0.5, 0.5, 0.4608], ["Ga", 0.6667, 0.8333, 0.4608], ["Ga", 0.5, 0.0, 0.4608], ["Ga", 0.6667, 0.3333, 0.4608], ["Ga", 0.8333, 0.6667, 0.4608], ["Ga", 0.8333, 0.1667, 0.4608], ["N", 0.1667, 0.6667, 0.4479], ["N", 0.3333, 1.0, 0.4479], ["N", 0.1667, 0.1667, 0.4479], ["N", 0.3333, 0.5, 0.4479], ["N", 0.5, 0.8333, 0.4479], ["N", 0.5, 0.3333, 0.4479], ["N", 0.6667, 0.6667, 0.4479], ["N", 0.8333, 1.0, 0.4479], ["N", 0.6667, 0.1667, 0.4479], ["N", 0.8333, 0.5, 0.4479], ["N", 0.0, 0.8333, 0.4479], ["N", 1.0, 0.3333, 0.4479], ["Ga", 0.1667, 0.6667, 0.4084], ["Ga", 0.3333, 1.0, 0.4084], ["Ga", 0.1667, 0.1667, 0.4084], ["Ga", 0.3333, 0.5, 0.4084], ["Ga", 0.5, 0.8333, 0.4084], ["Ga", 0.5, 0.3333, 0.4084], ["Ga", 0.6667, 0.6667, 0.4084], ["Ga", 0.8333, 1.0, 0.4084], ["Ga", 0.6667, 0.1667, 0.4084], ["Ga", 0.8333, 0.5, 0.4084], ["Ga", 0.0, 0.8333, 0.4084], ["Ga", 1.0, 0.3333, 0.4084], ["N", 0.0, 0.5, 0.3955], ["N", 0.1667, 0.8333, 0.3955], ["N", 0.0, 0.0, 0.3955], ["N", 0.1667, 0.3333, 0.3955], ["N", 0.3333, 0.6667, 0.3955], ["N", 0.3333, 0.1667, 0.3955], ["N", 0.5, 0.5, 0.3955], ["N", 0.6667, 0.8333, 0.3955], ["N", 0.5, 0.0, 0.3955], ["N", 0.6667, 0.3333, 0.3955], ["N", 0.8333, 0.6667, 0.3955], ["N", 0.8333, 0.1667, 0.3955], ["Ga", 0.0, 0.5, 0.3561], ["Ga", 0.1667, 0.8333, 0.3561], ["Ga", 0.0, 0.0, 0.3561], ["Ga", 0.1667, 0.3333, 0.3561], ["Ga", 0.3333, 0.6667, 0.3561], ["Ga", 0.3333, 0.1667, 0.3561], ["Ga", 0.5, 0.5, 0.3561], ["Ga", 0.6667, 0.8333, 0.3561], ["Ga", 0.5, 0.0, 0.3561], ["Ga", 0.6667, 0.3333, 0.3561], ["Ga", 0.8333, 0.6667, 0.3561], ["Ga", 0.8333, 0.1667, 0.3561], ["N", 0.1667, 0.6667, 0.3432], ["N", 0.3333, 1.0, 0.3432], ["N", 0.1667, 0.1667, 0.3432], ["N", 0.3333, 0.5, 0.3432], ["N", 0.5, 0.8333, 0.3432], ["N", 0.5, 0.3333, 0.3432], ["N", 0.6667, 0.6667, 0.3432], ["N", 0.8333, 1.0, 0.3432], ["N", 0.6667, 0.1667, 0.3432], ["N", 0.8333, 0.5, 0.3432], ["N", 0.0, 0.8333, 0.3432], ["N", 1.0, 0.3333, 0.3432], ["H", 0.3333, 1.0, 0.3226], ["H", 0.1667, 0.1667, 0.3226], ["H", 0.3333, 0.5, 0.3226], ["H", 0.5, 0.8333, 0.3226], ["H", 0.6667, 0.6667, 0.3226], ["H", 0.6667, 0.1667, 0.3226], ["H", 0.8333, 0.5, 0.3226], ["H", 0.0, 0.8333, 0.3226], ["H", 1.0, 0.3333, 0.3226], ["Ga", 0.9959, 0.4887, 0.0002], ["Ga", 0.1814, 0.8332, 0.0014], ["Ga", 0.0007, 0.9981, 0.9994], ["Ga", 0.159, 0.3281, 0.0009], ["Ga", 0.3316, 0.6599, 0.9999], ["Ga", 0.3295, 0.1677, 0.9998], ["Ga", 0.4996, 0.4996, 0.0017], ["Ga", 0.6715, 0.8339, 0.9978], ["Ga", 0.5046, 0.9972, 0.9995], ["Ga", 0.6645, 0.3345, 0.0004], ["Ga", 0.8327, 0.664, 0.0036], ["Ga", 0.8148, 0.1541, 0.9963], ["N", 0.1634, 0.6588, 0.0126], ["N", 0.3391, 0.0066, 0.0129], ["N", 0.1635, 0.1638, 0.013], ["N", 0.3299, 0.4943, 0.0126], ["N", 0.4994, 0.8253, 0.0124], ["N", 0.4959, 0.3305, 0.013], ["N", 0.666, 0.6676, 0.014], ["N", 0.8355, 0.9998, 0.0118], ["N", 0.6656, 0.1736, 0.0138], ["N", 0.8345, 0.4974, 0.0134], ["N", 0.0073, 0.8321, 0.0115], ["N", 0.9906, 0.3225, 0.0134], ["Ga", 0.166, 0.6648, 0.0523], ["Ga", 0.3355, 0.0021, 0.0523], ["Ga", 0.1663, 0.1664, 0.0523], ["Ga", 0.3327, 0.4994, 0.0523], ["Ga", 0.5006, 0.8323, 0.0517], ["Ga", 0.4997, 0.3324, 0.0524], ["Ga", 0.6659, 0.6678, 0.0528], ["Ga", 0.8334, 0.001, 0.0514], ["Ga", 0.6678, 0.1681, 0.0523], ["Ga", 0.8335, 0.4984, 0.0526], ["Ga", 0.0016, 0.8341, 0.0522], ["Ga", 0.9976, 0.3308, 0.052], ["N", 0.0, 0.5, 0.0652], ["N", 0.1667, 0.8333, 0.0652], ["N", 0.0, 0.0, 0.0652], ["N", 0.1667, 0.3333, 0.0652], ["N", 0.3333, 0.6667, 0.0652], ["N", 0.3333, 0.1667, 0.0652], ["N", 0.5, 0.5, 0.0652], ["N", 0.6667, 0.8333, 0.0652], ["N", 0.5, 0.0, 0.0652], ["N", 0.6667, 0.3333, 0.0652], ["N", 0.8333, 0.6667, 0.0652], ["N", 0.8333, 0.1667, 0.0652], ["Ga", 0.0, 0.5, 0.1047], ["Ga", 0.1667, 0.8333, 0.1047], ["Ga", 0.0, 0.0, 0.1047], ["Ga", 0.1667, 0.3333, 0.1047], ["Ga", 0.3333, 0.6667, 0.1047], ["Ga", 0.3333, 0.1667, 0.1047], ["Ga", 0.5, 0.5, 0.1047], ["Ga", 0.6667, 0.8333, 0.1047], ["Ga", 0.5, 0.0, 0.1047], ["Ga", 0.6667, 0.3333, 0.1047], ["Ga", 0.8333, 0.6667, 0.1047], ["Ga", 0.8333, 0.1667, 0.1047], ["N", 0.1667, 0.6667, 0.1176], ["N", 0.3333, 1.0, 0.1176], ["N", 0.1667, 0.1667, 0.1176], ["N", 0.3333, 0.5, 0.1176], ["N", 0.5, 0.8333, 0.1176], ["N", 0.5, 0.3333, 0.1176], ["N", 0.6667, 0.6667, 0.1176], ["N", 0.8333, 1.0, 0.1176], ["N", 0.6667, 0.1667, 0.1176], ["N", 0.8333, 0.5, 0.1176], ["N", 0.0, 0.8333, 0.1176], ["N", 1.0, 0.3333, 0.1176], ["Ga", 0.1667, 0.6667, 0.157], ["Ga", 0.3333, 1.0, 0.157], ["Ga", 0.1667, 0.1667, 0.157], ["Ga", 0.3333, 0.5, 0.157], ["Ga", 0.5, 0.8333, 0.157], ["Ga", 0.5, 0.3333, 0.157], ["Ga", 0.6667, 0.6667, 0.157], ["Ga", 0.8333, 1.0, 0.157], ["Ga", 0.6667, 0.1667, 0.157], ["Ga", 0.8333, 0.5, 0.157], ["Ga", 0.0, 0.8333, 0.157], ["Ga", 1.0, 0.3333, 0.157], ["N", 0.0, 0.5, 0.1699], ["N", 0.1667, 0.8333, 0.1699], ["N", 0.0, 0.0, 0.1699], ["N", 0.1667, 0.3333, 0.1699], ["N", 0.3333, 0.6667, 0.1699], ["N", 0.3333, 0.1667, 0.1699], ["N", 0.5, 0.5, 0.1699], ["N", 0.6667, 0.8333, 0.1699], ["N", 0.5, 0.0, 0.1699], ["N", 0.6667, 0.3333, 0.1699], ["N", 0.8333, 0.6667, 0.1699], ["N", 0.8333, 0.1667, 0.1699], ["Ga", 0.0, 0.5, 0.2094], ["Ga", 0.1667, 0.8333, 0.2094], ["Ga", 0.0, 0.0, 0.2094], ["Ga", 0.1667, 0.3333, 0.2094], ["Ga", 0.3333, 0.6667, 0.2094], ["Ga", 0.3333, 0.1667, 0.2094], ["Ga", 0.5, 0.5, 0.2094], ["Ga", 0.6667, 0.8333, 0.2094], ["Ga", 0.5, 0.0, 0.2094], ["Ga", 0.6667, 0.3333, 0.2094], ["Ga", 0.8333, 0.6667, 0.2094], ["Ga", 0.8333, 0.1667, 0.2094], ["N", 0.1667, 0.6667, 0.2223], ["N", 0.3333, 1.0, 0.2223], ["N", 0.1667, 0.1667, 0.2223], ["N", 0.3333, 0.5, 0.2223], ["N", 0.5, 0.8333, 0.2223], ["N", 0.5, 0.3333, 0.2223], ["N", 0.6667, 0.6667, 0.2223], ["N", 0.8333, 1.0, 0.2223], ["N", 0.6667, 0.1667, 0.2223], ["N", 0.8333, 0.5, 0.2223], ["N", 0.0, 0.8333, 0.2223], ["N", 1.0, 0.3333, 0.2223], ["H", 0.3333, 1.0, 0.2428], ["H", 0.1667, 0.1667, 0.2428], ["H", 0.3333, 0.5, 0.2428], ["H", 0.5, 0.8333, 0.2428], ["H", 0.6667, 0.6667, 0.2428], ["H", 0.6667, 0.1667, 0.2428], ["H", 0.8333, 0.5, 0.2428], ["H", 0.0, 0.8333, 0.2428], ["H", 1.0, 0.3333, 0.2428], ["Sc", 0.6767, 0.0362, 0.6359], ["O", 0.9385, 0.7911, 0.7155], ["O", 0.0149, 0.49, 0.8733], ["O", 0.2911, 0.8956, 0.6272], ["Sc", 0.3985, 0.2811, 0.6794], ["O", 0.6958, 0.0057, 0.6823], ["O", 0.2435, 0.1637, 0.8614], ["O", 0.0308, 0.9852, 0.9614], ["O", 0.2717, 0.3888, 0.878], ["O", 0.1522, 0.8691, 0.8906], ["O", 0.7856, 0.1673, 0.8544], ["P", 0.236, 0.5672, 0.6177], ["O", 0.4778, 0.4906, 0.6949], ["O", 0.6609, 0.3686, 0.9624], ["P", 0.3354, 0.7781, 0.948], ["O", 0.1567, 0.9901, 0.7742], ["P", 0.7179, 0.512, 0.6571], ["O", 0.0173, 0.0035, 0.6031], ["P", 0.9894, 0.1121, 0.6167], ["O", 0.314, 0.8603, 0.9711], ["O", 0.3662, 0.6822, 0.6038], ["O", 0.8699, 0.8296, 0.8893], ["O", 0.7387, 0.088, 0.9025], ["P", 0.4977, 0.9392, 0.7554], ["O", 0.3932, 0.9637, 0.7381], ["P", 0.1349, 0.822, 0.9194], ["O", 0.2218, 0.8152, 0.7944], ["O", 0.2511, 0.4889, 0.6429], ["O", 0.4824, 0.0027, 0.7843], ["O", 0.3252, 0.1066, 0.6543], ["P", 0.8036, 0.3738, 0.6182], ["O", 0.089, 0.7618, 0.5983], ["P", 0.8941, 0.2571, 0.8286], ["O", 0.1875, 0.9163, 0.713], ["O", 0.1416, 0.3323, 0.9638], ["P", 0.3801, 0.8481, 0.7963], ["O", 0.4418, 0.5885, 0.7402], ["O", 0.7814, 0.8276, 0.6828], ["O", 0.3919, 0.9194, 0.6874], ["P", 0.72, 0.8006, 0.8842], ["O", 0.684, 0.5535, 0.9251], ["O", 0.4005, 0.1443, 0.7071], ["O", 0.996, 0.6489, 0.8402], ["P", 0.9142, 0.499, 0.8544], ["O", 0.9781, 0.7528, 0.7964], ["O", 0.2103, 0.7359, 0.9267], ["Sc", 0.6148, 0.4985, 0.8552], ["O", 0.2192, 0.9566, 0.9377], ["O", 0.0311, 0.3471, 0.9208], ["O", 0.1574, 0.6354, 0.6314], ["P", 0.1353, 0.771, 0.6276], ["O", 0.3894, 0.3663, 0.6411], ["P", 0.2471, 0.342, 0.6474], ["O", 0.4666, 0.863, 0.9323], ["O", 0.9581, 0.1207, 0.8796], ["Sc", 0.8155, 0.7671, 0.935], ["O", 0.2082, 0.2902, 0.6758], ["Sc", 0.0832, 0.3506, 0.8812], ["O", 0.1342, 0.1026, 0.9173], ["P", 0.9338, 0.7405, 0.8276], ["O", 0.0368, 0.3054, 0.8403], ["O", 0.3211, 0.6468, 0.9613], ["O", 0.7303, 0.8476, 0.962], ["O", 0.8815, 0.1911, 0.959], ["Sc", 0.0791, 0.9997, 0.876], ["O", 0.4781, 0.3504, 0.882], ["P", 0.3574, 0.9916, 0.7079], ["O", 0.7805, 0.4763, 0.8665], ["O", 0.3552, 0.1248, 0.6041], ["O", 0.9887, 0.7439, 0.9297], ["O", 0.9303, 0.4541, 0.6006], ["P", 0.8038, 0.0788, 0.8767], ["O", 0.6317, 0.0274, 0.9727], ["P", 0.6712, 0.6405, 0.6097], ["O", 0.5304, 0.523, 0.6001], ["O", 0.6852, 0.659, 0.7214], ["O", 0.5255, 0.4973, 0.9648], ["O", 0.7256, 0.9223, 0.8658], ["O", 0.0109, 0.8831, 0.8401], ["O", 0.1579, 0.4563, 0.5965], ["O", 0.7972, 0.6349, 0.599], ["P", 0.0145, 0.3338, 0.9509], ["O", 0.8007, 0.257, 0.6338], ["P", 0.3777, 0.0637, 0.6303], ["O", 0.1389, 0.2335, 0.6269], ["P", 0.6576, 0.5006, 0.9537], ["O", 0.8252, 0.4932, 0.6406], ["O", 0.6747, 0.6086, 0.6415], ["P", 0.7999, 0.7232, 0.7], ["O", 0.9648, 0.1933, 0.5942], ["O", 0.6313, 0.974, 0.744], ["O", 0.047, 0.773, 0.6491], ["O", 0.5389, 0.7462, 0.6994], ["P", 0.5136, 0.6052, 0.7149], ["P", 0.114, 0.8454, 0.7789], ["O", 0.523, 0.0856, 0.633], ["O", 0.803, 0.6097, 0.6818], ["P", 0.3507, 0.3208, 0.8648], ["Sc", 0.6786, 0.9743, 0.9389], ["O", 0.5904, 0.816, 0.6498], ["O", 0.7786, 0.6566, 0.8285], ["O", 0.0724, 0.7505, 0.7524], ["O", 0.6758, 0.8154, 0.9127], ["O", 0.4097, 0.8108, 0.8223], ["O", 0.9979, 0.4546, 0.9632], ["O", 0.4213, 0.3959, 0.8382], ["O", 0.8741, 0.3933, 0.8299], ["O", 0.8405, 0.1818, 0.8036], ["O", 0.2883, 0.1711, 0.962], ["O", 0.6701, 0.336, 0.6024], ["P", 0.1682, 0.0666, 0.9444], ["P", 0.0718, 0.766, 0.7203], ["O", 0.3997, 0.7841, 0.7685], ["O", 0.6877, 0.7831, 0.6043], ["O", 0.0578, 0.6436, 0.7069], ["O", 0.6199, 0.6665, 0.8711], ["O", 0.6589, 0.0129, 0.5929], ["P", 0.6421, 0.8546, 0.6782], ["O", 0.7917, 0.6306, 0.9672], ["O", 0.8794, 0.0563, 0.6378], ["O", 0.6073, 0.3762, 0.6672]]}, "structure_after_r2scan": {"lattice_angstrom": [[9.567, 5.524, 0.0], [-9.567, 5.524, 0.0], [0.0, 0.0, 49.62]], "sites_fractional": [["Ga", 0.9949, 0.4947, 0.5647], ["Ga", 0.1675, 0.8302, 0.5642], ["Ga", 0.003, 0.0006, 0.5655], ["Ga", 0.1519, 0.335, 0.566], ["Ga", 0.3362, 0.6656, 0.5652], ["Ga", 0.3377, 0.161, 0.5682], ["Ga", 0.5007, 0.4998, 0.563], ["Ga", 0.6685, 0.8341, 0.5667], ["Ga", 0.5226, 0.0049, 0.5672], ["Ga", 0.6694, 0.3382, 0.5644], ["Ga", 0.8357, 0.6691, 0.5622], ["Ga", 0.8229, 0.1536, 0.5676], ["N", 0.1667, 0.6624, 0.5529], ["N", 0.3418, 0.9965, 0.5547], ["N", 0.173, 0.1716, 0.5551], ["N", 0.3309, 0.4963, 0.5529], ["N", 0.5019, 0.8308, 0.553], ["N", 0.4976, 0.3295, 0.5534], ["N", 0.6666, 0.6681, 0.5508], ["N", 0.8343, 0.9951, 0.5527], ["N", 0.6706, 0.175, 0.5515], ["N", 0.8337, 0.503, 0.551], ["N", 0.0042, 0.8371, 0.5518], ["N", 0.99, 0.3299, 0.551], ["Ga", 0.1664, 0.6654, 0.5133], ["Ga", 0.3357, 1.0, 0.5142], ["Ga", 0.1683, 0.1682, 0.5143], ["Ga", 0.3324, 0.4993, 0.5133], ["Ga", 0.5008, 0.8334, 0.5135], ["Ga", 0.4995, 0.332, 0.5134], ["Ga", 0.6667, 0.6679, 0.5124], ["Ga", 0.8331, 0.9995, 0.5135], ["Ga", 0.668, 0.1678, 0.5129], ["Ga", 0.8334, 0.4998, 0.5124], ["Ga", 0.0004, 0.8345, 0.5126], ["Ga", 0.9981, 0.3325, 0.5129], ["N", 0.0, 0.5, 0.5002], ["N", 0.1667, 0.8333, 0.5002], ["N", 0.0, 0.0, 0.5002], ["N", 0.1667, 0.3333, 0.5002], ["N", 0.3333, 0.6667, 0.5002], ["N", 0.3333, 0.1667, 0.5002], ["N", 0.5, 0.5, 0.5002], ["N", 0.6667, 0.8333, 0.5002], ["N", 0.5, 0.0, 0.5002], ["N", 0.6667, 0.3333, 0.5002], ["N", 0.8333, 0.6667, 0.5002], ["N", 0.8333, 0.1667, 0.5002], ["Ga", 0.0, 0.5, 0.4608], ["Ga", 0.1667, 0.8333, 0.4608], ["Ga", 0.0, 0.0, 0.4608], ["Ga", 0.1667, 0.3333, 0.4608], ["Ga", 0.3333, 0.6667, 0.4608], ["Ga", 0.3333, 0.1667, 0.4608], ["Ga", 0.5, 0.5, 0.4608], ["Ga", 0.6667, 0.8333, 0.4608], ["Ga", 0.5, 0.0, 0.4608], ["Ga", 0.6667, 0.3333, 0.4608], ["Ga", 0.8333, 0.6667, 0.4608], ["Ga", 0.8333, 0.1667, 0.4608], ["N", 0.1667, 0.6667, 0.4479], ["N", 0.3333, 1.0, 0.4479], ["N", 0.1667, 0.1667, 0.4479], ["N", 0.3333, 0.5, 0.4479], ["N", 0.5, 0.8333, 0.4479], ["N", 0.5, 0.3333, 0.4479], ["N", 0.6667, 0.6667, 0.4479], ["N", 0.8333, 1.0, 0.4479], ["N", 0.6667, 0.1667, 0.4479], ["N", 0.8333, 0.5, 0.4479], ["N", 0.0, 0.8333, 0.4479], ["N", 1.0, 0.3333, 0.4479], ["Ga", 0.1667, 0.6667, 0.4084], ["Ga", 0.3333, 1.0, 0.4084], ["Ga", 0.1667, 0.1667, 0.4084], ["Ga", 0.3333, 0.5, 0.4084], ["Ga", 0.5, 0.8333, 0.4084], ["Ga", 0.5, 0.3333, 0.4084], ["Ga", 0.6667, 0.6667, 0.4084], ["Ga", 0.8333, 1.0, 0.4084], ["Ga", 0.6667, 0.1667, 0.4084], ["Ga", 0.8333, 0.5, 0.4084], ["Ga", 0.0, 0.8333, 0.4084], ["Ga", 1.0, 0.3333, 0.4084], ["N", 0.0, 0.5, 0.3955], ["N", 0.1667, 0.8333, 0.3955], ["N", 0.0, 0.0, 0.3955], ["N", 0.1667, 0.3333, 0.3955], ["N", 0.3333, 0.6667, 0.3955], ["N", 0.3333, 0.1667, 0.3955], ["N", 0.5, 0.5, 0.3955], ["N", 0.6667, 0.8333, 0.3955], ["N", 0.5, 0.0, 0.3955], ["N", 0.6667, 0.3333, 0.3955], ["N", 0.8333, 0.6667, 0.3955], ["N", 0.8333, 0.1667, 0.3955], ["Ga", 0.0, 0.5, 0.3561], ["Ga", 0.1667, 0.8333, 0.3561], ["Ga", 0.0, 0.0, 0.3561], ["Ga", 0.1667, 0.3333, 0.3561], ["Ga", 0.3333, 0.6667, 0.3561], ["Ga", 0.3333, 0.1667, 0.3561], ["Ga", 0.5, 0.5, 0.3561], ["Ga", 0.6667, 0.8333, 0.3561], ["Ga", 0.5, 0.0, 0.3561], ["Ga", 0.6667, 0.3333, 0.3561], ["Ga", 0.8333, 0.6667, 0.3561], ["Ga", 0.8333, 0.1667, 0.3561], ["N", 0.1667, 0.6667, 0.3432], ["N", 0.3333, 1.0, 0.3432], ["N", 0.1667, 0.1667, 0.3432], ["N", 0.3333, 0.5, 0.3432], ["N", 0.5, 0.8333, 0.3432], ["N", 0.5, 0.3333, 0.3432], ["N", 0.6667, 0.6667, 0.3432], ["N", 0.8333, 1.0, 0.3432], ["N", 0.6667, 0.1667, 0.3432], ["N", 0.8333, 0.5, 0.3432], ["N", 0.0, 0.8333, 0.3432], ["N", 1.0, 0.3333, 0.3432], ["H", 0.3333, 1.0, 0.3226], ["H", 0.1667, 0.1667, 0.3226], ["H", 0.3333, 0.5, 0.3226], ["H", 0.5, 0.8333, 0.3226], ["H", 0.6667, 0.6667, 0.3226], ["H", 0.6667, 0.1667, 0.3226], ["H", 0.8333, 0.5, 0.3226], ["H", 0.0, 0.8333, 0.3226], ["H", 1.0, 0.3333, 0.3226], ["Ga", 0.9963, 0.4915, 0.0004], ["Ga", 0.1812, 0.8355, 0.0015], ["Ga", 0.001, 0.0013, 0.9996], ["Ga", 0.1592, 0.3307, 0.0007], ["Ga", 0.3318, 0.6627, 0.9997], ["Ga", 0.3299, 0.1702, 0.0001], ["Ga", 0.4994, 0.5016, 0.0017], ["Ga", 0.6711, 0.8363, 0.9978], ["Ga", 0.5043, 0.9996, 0.9998], ["Ga", 0.6643, 0.3364, 0.0003], ["Ga", 0.8321, 0.6658, 0.0033], ["Ga", 0.8155, 0.157, 0.9962], ["N", 0.1641, 0.6611, 0.0127], ["N", 0.339, 0.0087, 0.0132], ["N", 0.164, 0.1668, 0.0132], ["N", 0.3301, 0.497, 0.0125], ["N", 0.4991, 0.8274, 0.0125], ["N", 0.4964, 0.3329, 0.0132], ["N", 0.666, 0.6696, 0.014], ["N", 0.8354, 0.0022, 0.0119], ["N", 0.6664, 0.1763, 0.014], ["N", 0.8344, 0.4995, 0.0133], ["N", 0.0068, 0.8342, 0.0114], ["N", 0.9913, 0.3252, 0.0134], ["Ga", 0.1661, 0.665, 0.0523], ["Ga", 0.3356, 0.0024, 0.0525], ["Ga", 0.1662, 0.1669, 0.0524], ["Ga", 0.3326, 0.4997, 0.0522], ["Ga", 0.5006, 0.8324, 0.0518], ["Ga", 0.4998, 0.3327, 0.0524], ["Ga", 0.6658, 0.6681, 0.0527], ["Ga", 0.8333, 0.0013, 0.0514], ["Ga", 0.668, 0.1685, 0.0523], ["Ga", 0.8335, 0.4987, 0.0525], ["Ga", 0.0014, 0.8342, 0.0521], ["Ga", 0.9977, 0.3311, 0.052], ["N", 0.0, 0.5, 0.0652], ["N", 0.1667, 0.8333, 0.0652], ["N", 0.0, 0.0, 0.0652], ["N", 0.1667, 0.3333, 0.0652], ["N", 0.3333, 0.6667, 0.0652], ["N", 0.3333, 0.1667, 0.0652], ["N", 0.5, 0.5, 0.0652], ["N", 0.6667, 0.8333, 0.0652], ["N", 0.5, 0.0, 0.0652], ["N", 0.6667, 0.3333, 0.0652], ["N", 0.8333, 0.6667, 0.0652], ["N", 0.8333, 0.1667, 0.0652], ["Ga", 0.0, 0.5, 0.1047], ["Ga", 0.1667, 0.8333, 0.1047], ["Ga", 0.0, 0.0, 0.1047], ["Ga", 0.1667, 0.3333, 0.1047], ["Ga", 0.3333, 0.6667, 0.1047], ["Ga", 0.3333, 0.1667, 0.1047], ["Ga", 0.5, 0.5, 0.1047], ["Ga", 0.6667, 0.8333, 0.1047], ["Ga", 0.5, 0.0, 0.1047], ["Ga", 0.6667, 0.3333, 0.1047], ["Ga", 0.8333, 0.6667, 0.1047], ["Ga", 0.8333, 0.1667, 0.1047], ["N", 0.1667, 0.6667, 0.1176], ["N", 0.3333, 1.0, 0.1176], ["N", 0.1667, 0.1667, 0.1176], ["N", 0.3333, 0.5, 0.1176], ["N", 0.5, 0.8333, 0.1176], ["N", 0.5, 0.3333, 0.1176], ["N", 0.6667, 0.6667, 0.1176], ["N", 0.8333, 1.0, 0.1176], ["N", 0.6667, 0.1667, 0.1176], ["N", 0.8333, 0.5, 0.1176], ["N", 0.0, 0.8333, 0.1176], ["N", 1.0, 0.3333, 0.1176], ["Ga", 0.1667, 0.6667, 0.157], ["Ga", 0.3333, 1.0, 0.157], ["Ga", 0.1667, 0.1667, 0.157], ["Ga", 0.3333, 0.5, 0.157], ["Ga", 0.5, 0.8333, 0.157], ["Ga", 0.5, 0.3333, 0.157], ["Ga", 0.6667, 0.6667, 0.157], ["Ga", 0.8333, 1.0, 0.157], ["Ga", 0.6667, 0.1667, 0.157], ["Ga", 0.8333, 0.5, 0.157], ["Ga", 0.0, 0.8333, 0.157], ["Ga", 1.0, 0.3333, 0.157], ["N", 0.0, 0.5, 0.1699], ["N", 0.1667, 0.8333, 0.1699], ["N", 0.0, 0.0, 0.1699], ["N", 0.1667, 0.3333, 0.1699], ["N", 0.3333, 0.6667, 0.1699], ["N", 0.3333, 0.1667, 0.1699], ["N", 0.5, 0.5, 0.1699], ["N", 0.6667, 0.8333, 0.1699], ["N", 0.5, 0.0, 0.1699], ["N", 0.6667, 0.3333, 0.1699], ["N", 0.8333, 0.6667, 0.1699], ["N", 0.8333, 0.1667, 0.1699], ["Ga", 0.0, 0.5, 0.2094], ["Ga", 0.1667, 0.8333, 0.2094], ["Ga", 0.0, 0.0, 0.2094], ["Ga", 0.1667, 0.3333, 0.2094], ["Ga", 0.3333, 0.6667, 0.2094], ["Ga", 0.3333, 0.1667, 0.2094], ["Ga", 0.5, 0.5, 0.2094], ["Ga", 0.6667, 0.8333, 0.2094], ["Ga", 0.5, 0.0, 0.2094], ["Ga", 0.6667, 0.3333, 0.2094], ["Ga", 0.8333, 0.6667, 0.2094], ["Ga", 0.8333, 0.1667, 0.2094], ["N", 0.1667, 0.6667, 0.2223], ["N", 0.3333, 1.0, 0.2223], ["N", 0.1667, 0.1667, 0.2223], ["N", 0.3333, 0.5, 0.2223], ["N", 0.5, 0.8333, 0.2223], ["N", 0.5, 0.3333, 0.2223], ["N", 0.6667, 0.6667, 0.2223], ["N", 0.8333, 1.0, 0.2223], ["N", 0.6667, 0.1667, 0.2223], ["N", 0.8333, 0.5, 0.2223], ["N", 0.0, 0.8333, 0.2223], ["N", 1.0, 0.3333, 0.2223], ["H", 0.3333, 1.0, 0.2428], ["H", 0.1667, 0.1667, 0.2428], ["H", 0.3333, 0.5, 0.2428], ["H", 0.5, 0.8333, 0.2428], ["H", 0.6667, 0.6667, 0.2428], ["H", 0.6667, 0.1667, 0.2428], ["H", 0.8333, 0.5, 0.2428], ["H", 0.0, 0.8333, 0.2428], ["H", 1.0, 0.3333, 0.2428], ["Sc", 0.6805, 0.0532, 0.6362], ["O", 0.9519, 0.8229, 0.7128], ["O", 0.0307, 0.513, 0.8728], ["O", 0.2969, 0.9063, 0.6313], ["Sc", 0.4038, 0.3041, 0.6803], ["O", 0.7049, 0.0246, 0.6827], ["O", 0.2516, 0.1717, 0.8628], ["O", 0.0312, 0.9958, 0.9617], ["O", 0.2806, 0.3978, 0.879], ["O", 0.1483, 0.8737, 0.8914], ["O", 0.7986, 0.1866, 0.8565], ["P", 0.2322, 0.5743, 0.6178], ["O", 0.4854, 0.5138, 0.6952], ["O", 0.6582, 0.3694, 0.9624], ["P", 0.333, 0.7831, 0.948], ["O", 0.1528, 0.018, 0.7771], ["P", 0.7225, 0.5276, 0.6572], ["O", 0.0166, 0.0079, 0.6036], ["P", 0.9907, 0.118, 0.6169], ["O", 0.3123, 0.8637, 0.9714], ["O", 0.3642, 0.6878, 0.6042], ["O", 0.8695, 0.8423, 0.8914], ["O", 0.7477, 0.0999, 0.904], ["P", 0.4951, 0.9598, 0.7589], ["O", 0.4128, 0.023, 0.7442], ["P", 0.1293, 0.8247, 0.9201], ["O", 0.2116, 0.8345, 0.7952], ["O", 0.2416, 0.4935, 0.6432], ["O", 0.4793, 0.9987, 0.79], ["O", 0.3297, 0.1239, 0.6557], ["P", 0.8079, 0.3872, 0.6184], ["O", 0.1041, 0.7836, 0.5991], ["P", 0.9049, 0.2713, 0.8299], ["O", 0.2007, 0.9528, 0.7174], ["O", 0.1423, 0.3373, 0.9637], ["P", 0.358, 0.8401, 0.7964], ["O", 0.4587, 0.6084, 0.7417], ["O", 0.7836, 0.8417, 0.6813], ["O", 0.4104, 0.9546, 0.6946], ["P", 0.7204, 0.8124, 0.8847], ["O", 0.6786, 0.5528, 0.925], ["O", 0.4084, 0.1809, 0.7099], ["O", 0.9999, 0.6638, 0.839], ["P", 0.9256, 0.5167, 0.8544], ["O", 0.9707, 0.776, 0.7972], ["O", 0.2049, 0.7386, 0.9273], ["Sc", 0.6212, 0.5094, 0.8556], ["O", 0.2135, 0.9577, 0.9388], ["O", 0.0331, 0.3555, 0.9209], ["O", 0.1578, 0.6462, 0.6319], ["P", 0.1405, 0.7849, 0.6287], ["O", 0.3891, 0.382, 0.6413], ["P", 0.2451, 0.3512, 0.6479], ["O", 0.4623, 0.8704, 0.932], ["O", 0.9681, 0.1353, 0.8806], ["Sc", 0.8069, 0.7663, 0.9348], ["O", 0.2093, 0.303, 0.6764], ["Sc", 0.0954, 0.3691, 0.8815], ["O", 0.1405, 0.1122, 0.918], ["P", 0.9316, 0.7539, 0.8285], ["O", 0.0482, 0.3194, 0.8412], ["O", 0.3228, 0.653, 0.9611], ["O", 0.7272, 0.8501, 0.9619], ["O", 0.8821, 0.1979, 0.959], ["Sc", 0.0833, 0.0127, 0.8777], ["O", 0.4872, 0.36, 0.8828], ["P", 0.371, 0.0307, 0.7132], ["O", 0.7919, 0.4917, 0.8669], ["O", 0.3535, 0.1256, 0.605], ["O", 0.9831, 0.7463, 0.9303], ["O", 0.9338, 0.4698, 0.6007], ["P", 0.8141, 0.0941, 0.8782], ["O", 0.6305, 0.0301, 0.9729], ["P", 0.6736, 0.6498, 0.6095], ["O", 0.5361, 0.5273, 0.5999], ["O", 0.6982, 0.6802, 0.7211], ["O", 0.5217, 0.4967, 0.9648], ["O", 0.7334, 0.9386, 0.8667], ["O", 0.0051, 0.8931, 0.8423], ["O", 0.1555, 0.464, 0.5965], ["O", 0.8032, 0.6499, 0.5991], ["P", 0.0154, 0.3399, 0.951], ["O", 0.8085, 0.2727, 0.6341], ["P", 0.3803, 0.0756, 0.6323], ["O", 0.1395, 0.2378, 0.6276], ["P", 0.6539, 0.5007, 0.9537], ["O", 0.8274, 0.5064, 0.6405], ["O", 0.6784, 0.623, 0.6414], ["P", 0.8091, 0.7441, 0.699], ["O", 0.9688, 0.1998, 0.5942], ["O", 0.6274, 0.9878, 0.748], ["O", 0.0452, 0.7838, 0.6489], ["O", 0.5486, 0.7679, 0.7008], ["P", 0.5254, 0.6268, 0.7159], ["P", 0.1073, 0.8717, 0.7804], ["O", 0.5271, 0.102, 0.6351], ["O", 0.81, 0.6268, 0.6815], ["P", 0.3587, 0.3287, 0.8659], ["Sc", 0.6745, 0.9778, 0.9391], ["O", 0.5883, 0.8329, 0.6506], ["O", 0.777, 0.6647, 0.8293], ["O", 0.0623, 0.7798, 0.7534], ["O", 0.6663, 0.8178, 0.9127], ["O", 0.3697, 0.7715, 0.8201], ["O", 0.9996, 0.461, 0.9633], ["O", 0.4278, 0.4022, 0.8391], ["O", 0.8858, 0.4079, 0.8304], ["O", 0.8494, 0.1917, 0.8054], ["O", 0.2913, 0.175, 0.9625], ["O", 0.674, 0.3449, 0.6023], ["P", 0.1692, 0.0725, 0.9451], ["P", 0.0828, 0.7997, 0.7216], ["O", 0.3767, 0.7985, 0.7661], ["O", 0.6825, 0.7889, 0.6037], ["O", 0.0807, 0.6825, 0.7085], ["O", 0.6256, 0.6811, 0.8702], ["O", 0.6607, 0.03, 0.594], ["P", 0.6464, 0.873, 0.6785], ["O", 0.787, 0.6315, 0.9671], ["O", 0.8794, 0.0639, 0.6377], ["O", 0.6102, 0.3932, 0.6674]]}, "definitions": "The barrier for holes is the channel's valence edge less the insulator's, and that for electrons is the insulator's conduction edge less the channel's. By our own rule, the glass's valence edge passes over one filled level for every 20 anions, which in oxides usually puts it 0.2 to 0.7 eV under the highest, and with nitrogen can put it further. Its conduction edge passes over up to as many empty levels that are spread over fewer than ten atoms.", "run_times": ["r²SCAN and HSE06 on the channel's crystal (4 atoms): 11 s on 16 vCPUs (Intel Xeon).", "melt, quench and vibrations of the glass with PET-MAD, 6 runs (112 atoms): 2,142 to 3,061 s each on 4 vCPUs (AMD EPYC).", "r²SCAN relaxation of the glass in the DFT code, 5 runs (112 atoms): 196 to 743 s each on 16 vCPUs (AMD EPYC, Intel Xeon).", "levels of the glass in the DFT code, once with HSE06 and twice with dielectric-dependent PBE0, 5 runs (112 atoms): 290 to 446 s each on 16 vCPUs (AMD EPYC, Intel Xeon).", "r²SCAN relaxation of the glass in the DFT code, with no result: 1,686 s on 16 vCPUs (Intel Xeon).", "melt and quench of the insulator on the channel with PET-MAD, 10 runs (289 atoms): 898 to 2,564 s each on 16 vCPUs (AMD EPYC, Intel Xeon).", "r²SCAN relaxation of the stack in the DFT code, 10 runs (379 atoms): 426 to 1,773 s each on 16 vCPUs (AMD EPYC, Intel Xeon)."]}